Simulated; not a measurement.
{"formula": "Cu2TeS3", "space_group": "Cc", "property": "orbital make-up of the electronic states", "method": {"name": "r²SCAN, with Löwdin's projections of the states", "program": "our DFT code", "known_error": "In our tests on 61 crystals, our DFT code and VASP agreed within 0.05 eV on a centre and 1 point on a share nine times in ten, but another choice of orbitals often changes a share by 10 to 60% of itself, and typically moves a centre by 0.1 eV, or by 0.3 for an early metal's d and 0.7 for a metal's p."}, "notes": ["Our DFT code projects the states on free atoms' orbitals, made orthogonal by Löwdin's method, and our own script averages over energy, so counts and shares are approximate.", "A shell's centre is the mean energy of the middle 80% of its filled states, over all its element's atoms, and its marks are the means around their 10% and 90% points. Its count includes its share of the bonds, so a formally empty shell has one too.", "Energies are from the valence-band top, and states are counted down to −12 eV, or −17 for Te 5s, Te 5p and S 3p. A shell may have gaps between its marks, so its centre is a mean and needn't be a level. Weight in a distant band can pull a mark far out, and the centre too.", "The shares of the highest filled and the lowest empty state are means over any states that are degenerate with them. Those within 0.3 eV can differ, since a flatter band nearby can outweigh that state.", "The rest of the states lies in shells that aren't named, such as most elements' outer s, or in no orbital, as between the atoms. Most metals' empty p shells aren't projected on, so their neighbours' counts and shares take in part of that weight.", "These states are calculated without spin–orbit coupling, which would split Te 5p.", "The remaining notes are on the crystal's structure and ground state.", "r²SCAN puts Cu's and Ag's filled d levels too high, so such a compound's gap is typically 0.6 to 1.1 eV too narrow, and can close."], "values": {"filled_shells": {"Cu 3d": {"electrons_per_atom": 9.7, "centre_eV": -2.02, "lower_mark_eV": -3.9, "upper_mark_eV": -0.9}, "Te 5s": {"electrons_per_atom": 1.8, "centre_eV": -12.35, "lower_mark_eV": -15.8, "upper_mark_eV": -4.8}, "Te 5p": {"electrons_per_atom": 3.2, "centre_eV": null, "lower_mark_eV": null, "upper_mark_eV": -1.6}, "S 3p": {"electrons_per_atom": 4.7, "centre_eV": -3.97, "lower_mark_eV": -6.5, "upper_mark_eV": -0.8}}, "shares_within_0.3_eV_of_the_valence_band_top_percent": {"Cu 3d": 48, "S 3p": 46, "Te 5p": 2, "the rest": 4}, "shares_within_0.3_eV_of_the_conduction_band_bottom_percent": {"Te 5p": 40, "S 3p": 35, "Cu 3d": 6, "Te 5s": 2, "the rest": 17}, "shares_of_the_highest_filled_state_percent": {"S 3p": 48, "Cu 3d": 45, "Te 5p": 3, "the rest": 4}, "shares_of_the_lowest_empty_state_percent": {"Te 5p": 36, "S 3p": 34, "Cu 3d": 8, "Te 5s": 4, "the rest": 18}}, "structure": {"cell": {"a": 6.412, "b": 10.98, "c": 7.232, "beta": 108.11}, "sites": [["Cu", "4a", 0, 0.0588, 0], ["Cu", "4a", 0.0409, 0.2603, 0.5118], ["Te", "4a", 0.0145, 0.3691, 0.975], ["S", "4a", 0.3651, 0.058, 0.04], ["S", "4a", 0.4012, 0.3977, 0.1589], ["S", "4a", 0.4087, 0.281, 0.6783]], "relaxed_in": "r²SCAN", "starting_structure": "a calculated one from the Alexandria database"}, "ground_state": {"method": "r²SCAN", "program": "our DFT code", "energy_above_hull_meV_per_atom": 57, "magnetic_order": "none"}, "notes_on_the_results": {"notes": ["Part of Te 5p lies far down, among the s bands, which pull its lower mark down to −11.8 eV, and can pull its centre too, which comes out at −5.44 eV, so neither is given as a value."]}, "run_times": {"this_property": ["Our DFT code, r²SCAN single point with density of states (12 atoms, 180 k-points, 968-point k-mesh for the density of states): 75 s on 16 vCPUs (AMD EPYC)."]}}